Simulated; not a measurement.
{"formula": "CsMnPO3F3", "space_group": "P2_1", "property": "Bader charges", "method": {"name": "r²SCAN+U (U = 1.7 eV on Mn), with Bader's analysis of the density", "program": "our DFT code", "known_error": "In our tests on over 100 crystals, our DFT code's and VASP's mean charges of an element differed by 0.01 e in the median, and by about 0.3 e at most, in perchlorates, where our DFT code's match a calculation with all the electrons."}, "notes": ["Sites are numbered by element in the order of the structure's list, and are given only where an element's atoms differ by 0.05 e or more.", "A Bader charge is not an oxidation state: in a salt it's usually smaller, and in an alloy it also counts how the atoms share the space.", "Our own script averages the atoms' charges, and gives any maximum of the density on a bond between two like atoms of a non-metal or metalloid to those atoms.", "The remaining notes are on the crystal's structure and ground state.", "In our tests on oxides, the gap in r²SCAN with a U missed measured ones by 0.5 eV on average, and was about as often too wide as too narrow.", "r²SCAN+U can choose the wrong magnetic order, or give one to a crystal that really has none."], "caution": "The crystal's structure or ground state is in some doubt; see the notes after the results.", "structure": {"cell": {"a": 7.595, "b": 9.949, "c": 7.667, "beta": 100.17}, "sites": [["Cs", "2a", 0.2345, 0, 0.2896], ["Cs", "2a", 0.2576, 0.2478, 0.7848], ["Mn", "2a", 0.0228, 0.8708, 0.7655], ["Mn", "2a", 0.2624, 0.6295, 0.4646], ["P", "2a", 0.1641, 0.632, 0.0518], ["P", "2a", 0.3959, 0.3523, 0.3598], ["O", "2a", 0.0394, 0.7115, 0.9119], ["O", "2a", 0.114, 0.4861, 0.0507], ["O", "2a", 0.1784, 0.7034, 0.2308], ["O", "2a", 0.2045, 0.3045, 0.357], ["O", "2a", 0.4156, 0.5046, 0.3656], ["O", "2a", 0.4782, 0.7773, 0.5017], ["F", "2a", 0.0036, 0.5151, 0.3972], ["F", "2a", 0.1259, 0.7594, 0.5583], ["F", "2a", 0.2337, 0.9386, 0.8778], ["F", "2a", 0.3176, 0.5404, 0.6736], ["F", "2a", 0.3559, 0.6426, 0.0067], ["F", "2a", 0.4404, 0.3103, 0.1759]], "relaxed_in": "r²SCAN+U (U = 1.7 eV on Mn)", "starting_structure": "a measured one from the Crystallography Open Database"}, "values": {"mean_charges_e": {"Cs": 0.93, "Mn": 2.0, "P": 3.9, "O": -1.51, "F": -0.77}, "charges_of_unlike_sites_e": {"O1": -1.49, "O2": -1.55, "O3": -1.49, "O4": -1.49, "O5": -1.48, "O6": -1.55, "F1": -0.76, "F2": -0.75, "F3": -0.71, "F4": -0.71, "F5": -0.84, "F6": -0.84}, "mean_basin_volumes_Å3": {"Cs": 36.3, "Mn": 7.9, "P": 2.8, "O": 15.5, "F": 15.8}}, "ground_state": {"method": "r²SCAN+U", "program": "our DFT code", "energy_above_hull_meV_per_atom": 0, "magnetic_order": "antiferromagnetic", "kind_of_order_is_decided_in_this_method": false}, "notes_on_the_results": {"notes": ["The remaining notes are on the crystal's structure and ground state.", "The magnetic order is undecided, since the lowest states are too close to rank with confidence.", "The gap depends on the order: in r²SCAN+U and on the same k-points, another state, with a net moment of 4.0 μB per formula unit, has a gap that is 0.22 eV narrower."]}, "run_times": {"this_property": ["Our DFT code, r²SCAN+U single point with Bader charges (36 atoms, 72 k-points, spin-polarised): 3.5 min on 16 vCPUs (AMD EPYC)."]}}